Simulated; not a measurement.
{"formula": "Mn2NbS6", "space_group": "C2/m", "property": "band gap", "method": {"name": "HSE06, without phonons or spin–orbit coupling", "program": "dft", "known_error": "In our tests HSE06 left no gap in two magnets that are measured to have one of about 1 eV or more."}, "notes": ["The calculation keeps the crystal's symmetry, so it could miss a gap that needs orbitals or charges to order, or atoms to pair.", "Spin–orbit coupling, which is left out, can open a gap in a partly filled 4d or 5d shell.", "The remaining notes are on the crystal's structure and ground state.", "Without a U, r²SCAN+rVV10 can turn an insulating sulfide or selenide with moments into a metal, as r²SCAN did GaV₄S₈ in our tests, though most such metals had no gap in HSE06 either.", "r²SCAN+rVV10 can give a metal moments that are too large, or that the real one lacks, and can choose the wrong order."], "caution": "The crystal's structure or ground state is in some doubt; see the notes after the results.", "values": {"band_gap_eV": 0.0}, "structure": {"cell": {"a": 14.787, "b": 3.35, "c": 7.208, "beta": 107.75}, "sites": [["Mn", "4i", 0.3343, 0, 0.6698], ["Nb", "2a", 0, 0, 0], ["S", "4i", 0.1697, 0, 0.557], ["S", "4i", 0.1748, 0, 0.1084], ["S", "4i", 0.499, 0, 0.2502]], "relaxed_in": "r²SCAN+rVV10", "starting_structure": "a calculated one from the Alexandria database"}, "ground_state": {"method": "r²SCAN+rVV10", "program": "dft", "energy_above_hull_meV_per_atom": 58, "band_gap_eV": 0.0, "magnetic_order": "ferromagnetic", "kind_of_order_is_decided_in_this_method": false}, "notes_on_the_results": {"notes": ["Neither spin has a gap at the Fermi level in HSE06.", "The remaining notes are on the crystal's structure and ground state.", "The magnetic order is undecided, since the lowest states are too close to rank with confidence."]}, "run_times": {"this_property": ["HSE06 single point with band energies, 2 runs (9 atoms, 96 k-points, bands at 14 k-points, spin-polarised): 80 min to 1.7 h each on 16 vCPUs (AMD EPYC).", "PBEsol+U single point, 7 runs (9 atoms, 15 k-points, spin-polarised): 4 to 7 s each on 4 vCPUs (AMD EPYC), summing to 39 s.", "PBEsol+U search for the lowest filling of the orbitals (9 atoms, 15 k-points, spin-polarised, light settings): 42 s on 4 vCPUs (AMD EPYC).", "Together these used 48 vCPU-hours."]}}